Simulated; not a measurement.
{"formula": "Ag6InO8(NO3)", "space_group": "Fmm2", "property": "band gap", "method": {"name": "HSE06, without phonons or spin–orbit coupling", "program": "dft", "known_error": "In our tests HSE06 left no gap in two magnets that are measured to have one of about 1 eV or more."}, "notes": ["The calculation keeps the crystal's symmetry, so it could miss a gap that needs orbitals or charges to order, or atoms to pair.", "The remaining notes are on the crystal's structure and ground state.", "Without a U, r²SCAN can turn an insulating oxide or halide with moments into a metal.", "r²SCAN can give a metal moments that are too large, or that the real one lacks, and can choose the wrong order."], "values": {"band_gap_eV": 0.0, "sizes_of_the_largest_moments_within_atomic_spheres_μB": {"Ag": 0.42, "O": 0.11}}, "structure": {"cell": {"a": 9.546, "b": 10.032, "c": 10.116}, "sites": [["Ag", "8b", 0.25, 0.25, 0], ["Ag", "8c", 0, 0.2459, 0.2449], ["Ag", "8d", 0.2463, 0, 0.7521], ["In", "4a", 0, 0, 0.4985], ["N", "4a", 0, 0, 0.0165], ["O", "4a", 0, 0, 0.1407], ["O", "8c", 0, 0.1084, 0.9559], ["O", "16e", 0.1406, 0.1344, 0.6333], ["O", "16e", 0.1421, 0.1345, 0.3661]], "relaxed_in": "r²SCAN", "starting_structure": "a guess, made by putting other elements into another crystal's structure, and relaxing or resizing it with learned potentials"}, "ground_state": {"method": "r²SCAN", "program": "dft", "energy_above_hull_meV_per_atom": 0, "band_gap_eV": 0.0, "magnetic_order": "antiferromagnetic"}, "run_times": {"this_property": ["HSE06 single point with band energies (19 atoms, 4×4×4 k-mesh, bands at 6 k-points, spin-polarised): 14 min on 16 vCPUs (AMD EPYC).", "PBEsol+U single point (19 atoms, 16 k-points, spin-polarised): 30 s on 4 vCPUs (AMD EPYC).", "HSE06 single point (19 atoms, 4×4×4 k-mesh, spin-polarised): 6.2 min on 16 vCPUs (AMD EPYC).", "Together these used 5.3 vCPU-hours."]}}